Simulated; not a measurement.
{"formula": "Zr10Al6O", "space_group": "P-31m", "property": "relaxed structure and formation energy", "method": {"name": "r²SCAN", "program": "dft", "known_error": "On alloys and other crystals with few anions or none in our tests, it missed measured formation enthalpies by 0.05 eV per atom and volumes by 1.5% on average. Its competing phases and elements may have used one too. Put on one zero, their energies agreed within 0.13 meV per atom in nine of ten, but about one magnetic run in fifty ended in another state."}, "notes": ["A learned potential took the relaxation's first steps, and DFT finished it. No distortion of lower symmetry was looked for, except any that an order of spins or orbitals brings, so the crystal may be unstable against one.", "The hull is built from a list of measured and predicted phases of these elements, in the same method. Most of those were relaxed by a learned potential and then loosely by DFT, which in a few left the potential's cell as it was.", "In our tests the cohesive energies of 22 transition metals missed by 0.4 eV per atom on average, and a compound carries its elements' errors in proportion.", "The states at the Fermi level are averaged over about 0.1 eV.", "A label such as Zr1 counts that element's sites, in the structure's order.", "The formation energy is relative to ω-Zr (lower in r²SCAN than its usual form), fcc Al and O₂ molecules.", "The relaxed crystal is itself among the listed phases, one from the Materials Project."], "caution": "Some of these results are doubtful; see the notes after them.", "values": {"formation_energy_eV_per_atom": -0.73, "energy_above_hull_meV_per_atom": 42, "cohesive_energy_eV_per_atom": 5.51, "band_gap_eV": 0.0, "states_at_fermi_level_per_eV_per_atom": 0.83, "unenhanced_sommerfeld_coefficient_mJ_per_K2_per_mol_of_atoms": 1.96, "density_g_per_cm3": 5.49, "volume_Å3_per_atom": 19.39, "magnetic_order": "antiferromagnetic", "kind_of_order_is_decided_in_this_method": true, "net_moment_μB_per_formula_unit": 0.0, "dimensions_of_bonding": 3, "is_polar": false, "nearest_neighbours_Å": {"Zr–O": 2.36, "Zr–Zr": 2.79, "Zr–Al": 2.87}, "neighbours": {"Zr1": "8 Zr (2 at 2.79 and 6 at 3.53 Å) and 6 Al at 2.90 Å", "Zr2": "8 Zr (2 at 2.79 and 6 at 3.54 Å) and 6 Al at 2.88 Å", "Zr3": "1 O at 2.36 Å, 5 Al (2 at 2.87, 1 at 3.04 and 2 at 3.11 Å) and 10 Zr at 3.33 to 3.54 Å", "Al": "9 Zr at 2.87 to 3.11 Å and 2 Al at 3.21 and 3.29 Å", "O": "6 Zr at 2.36 Å [OZr₆ octahedron]"}, "lowest_mixture_of_other_formulas": [{"formula": "Zr4Al3", "space_group": "P6/mmm", "share_of_atoms": 0.824, "formation_energy_eV_per_atom": -0.512, "structure_is_from": "the Materials Project"}, {"formula": "Zr2O", "space_group": "P-31m", "share_of_atoms": 0.176, "formation_energy_eV_per_atom": -1.985, "structure_is_from": "OQMD"}], "energy_above_that_mixture_meV_per_atom": 42}, "structure": {"cell": {"a": 8.261, "c": 5.577}, "sites": [["Zr", "2c", "1/3", "2/3", 0], ["Zr", "2d", "1/3", "2/3", 0.5], ["Zr", "6k", 0.2329, 0, 0.2461], ["Al", "6k", 0.3987, 0, 0.746], ["O", "1a", 0, 0, 0]], "relaxed_in": "r²SCAN", "before_relaxation": {"source": "a calculated one from the Materials Project", "space_group": "P-31m", "cell": {"a": 8.282, "c": 5.587}, "sites": [["Zr", "2c", "1/3", "2/3", 0], ["Zr", "2d", "1/3", "2/3", 0.5], ["Zr", "6k", 0.2328, 0, 0.248], ["Al", "6k", 0.3985, 0, 0.7465], ["O", "1a", 0, 0, 0]]}}, "notes_on_the_results": {"notes": ["Another structure of this formula, one from the Materials Project in space group P-3m1, lies 12 meV per atom below the crystal. That structure has a formation energy of −0.742 eV per atom and 19.5 Å³ per atom, and is listed with 51 atoms in its primitive cell. On its own mesh of k-points, that structure's gap is zero in r²SCAN.", "DFT often gives a metal weak moments that the real one lacks, so this one's may not be real."]}, "run_times": {"relaxation_and_ground_state": ["r²SCAN single point, 4 runs (17 atoms): from 9 s (175 k-points, light settings) to 16 s (192 k-points, light settings) on 4 vCPUs (AMD EPYC), summing to 46 s.", "r²SCAN single point, 12 runs: from 7 s (17 atoms, 324 k-points) to 47 s (34 atoms, 180 k-points, spin-polarised) on 16 vCPUs (AMD EPYC), summing to 3.9 min.", "r²SCAN relaxation, 4 runs (17 atoms, 5 steps): from 16 s (360 k-points) to 20 s (175 k-points, spin-polarised) on 16 vCPUs (AMD EPYC), summing to 72 s.", "r²SCAN single point with band energies (34 atoms, 180 k-points, bands at 50 k-points, spin-polarised): 56 s on 16 vCPUs (AMD EPYC).", "Together these used 1.7 vCPU-hours."]}}